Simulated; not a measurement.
{"material": "amorphous SiO₂/largely crystalline HfO₂ with an oxide layer of 75% Pa and 25% V", "family": "dipole layers between amorphous silica and largely crystalline hafnia", "design": {"dopant": "V", "codopant": "Pa", "share": 75}, "added_cations_1e14_per_cm2": {"Pa": 5.44, "V": 1.81}, "method": "Learned potentials made this structure. NEP89 quenched the two films, and PET-MAD relaxed them, and then, with every mass set to 25 u, melted the middle of the stack at 5000 K, held it at 3200 K for 4.5 ps, cooled it to 1400 K in 9 ps and then to 100 K, and relaxed it. r²SCAN at 500 eV (PAW, Γ point, dipole correction) then relaxed it for up to 12 steps, towards 0.12 eV/Å. Atoms tagged 0 stayed where the potentials put them, and those tagged 2 moved as one body. The undoped stacks' and crystalline oxides' values were calculated beforehand in the DFT code, with the same PAW files. A threshold shift is the vacuum step of a blank, which is the same stack with a layer of HfO₂, less this stack's.", "check_against_measurements": "This method missed its check: for six elements, differences between mean shifts were 0.32 V off, where 0.25 was allowed and predicting no change gives 0.44. That supports a large change's direction, and not its size. The other quantities are unchecked. No measured shift was compared for Pa. No measured shift was compared for V.", "limits": "There is no silicon channel, gate metal or fixed charge, and the layer was put at the interface by hand. The potentials have no explicit long-range electrostatics. PET-MAD's energies favour large dipoles more than r²SCAN's do, so it probably exaggerates differences between layers. The slab's free faces can set its gap. The melt's height is fixed by an assumed volume for each oxide, which the added thickness mostly repeats.", "note": "This is one small glass. Its step scatters from glass to glass by 0.6 to 1.2 V, depending on the layer, so only the mean of many is a prediction. A state's shares are as the DFT code divides it among the atoms, and another division would give other shares.", "zero_of_the_shifts": "The blank only adds HfO₂ to HfO₂, which should shift nothing, yet its vacuum step lies 0.26 ± 0.05 V from that of the stack with no layer, for an unknown cause. So the zero of these shifts is unsure by about that much, and those from the blank were mostly more negative than the measured ones.", "threshold_shift_of_all_cells_V": {"mean": -0.267, "standard_error": 0.06, "cells": 127, "mean_from_the_stack_with_no_layer": -0.001}, "r2SCAN": {"vacuum_step_hafnia_less_silica_eV": -1.141, "slab_gap_eV": 1.824, "highest_filled_state_shares": {"O": 0.94, "Si": 0.0, "Hf": 0.05, "Pa": 0.01, "V": 0.0}, "lowest_empty_state_shares": {"O": 0.25, "Si": 0.02, "Hf": 0.0, "Pa": 0.01, "V": 0.72}, "threshold_shift_V": 0.166, "largest_force_left_eV_per_angstrom": 0.107, "dopants": {"Pa": {"effective_coordination_number": 5.39, "oxygen_bond_angstrom": 2.185, "share_of_its_oxygens_on_Si": 0.29, "share_of_its_oxygens_on_Hf": 0.68}, "V": {"effective_coordination_number": 4.09, "oxygen_bond_angstrom": 1.742, "share_of_its_oxygens_on_Si": 0.44, "share_of_its_oxygens_on_Hf": 0.44}}, "Si_O_Si_bridges": 39, "oxygens_on_one_Si": 18, "O_O_bonds": 0}, "structure_from_the_learned_potentials": {"cell_angstrom": [10.5, 10.5, 30.0], "elements": "O O O O O O Si O Si Si Si O O O O O Si Si Si O O O O O O Si Si Si O O O Si O O O O Si O O O O Si O O O O Si Si O O Si Si O O Si O O O O O Si Si Si Si O O O Si O O O Si O O Hf O O Hf O Hf O O O Hf O Hf O O O O Hf O Hf Hf Hf Hf O O O O O O Hf O O O Hf O Hf O O O O Hf O O Hf Hf O O O Hf O O Hf O Hf O O O Hf Hf O O O Hf Hf O O O O Hf O O Pa O O V O V O Pa O O O Pa O O Pa O O O O O O Pa O O O Pa O O", "tags": "1011100110110100010100100110001000010111100100001000111100111110010101012111221222212211122121112112112221111211222212122112211221112212211122211111111111111111111111111111", "positions_angstrom": [[7.628, 2.485, 9.987], [5.072, 6.774, 6.518], [5.467, 6.402, 10.064], [7.442, 4.814, 11.064], [4.572, 4.91, 13.806], [7.881, 7.636, 6.181], [1.552, 8.604, 6.524], [4.648, 10.107, 13.353], [4.474, 5.209, 9.7], [4.148, 9.952, 6.356], [6.737, 10.138, 11.101], [1.1, 6.518, 9.974], [2.979, 3.093, 6.426], [8.188, 3.491, 16.075], [3.766, 5.393, 8.248], [9.77, 1.144, 8.613], [4.413, 2.364, 6.657], [5.925, 3.977, 13.752], [8.202, 1.289, 9.017], [3.282, 5.388, 10.752], [1.189, 4.68, 8.008], [5.832, 3.13, 6.349], [5.313, 0.697, 17.29], [2.469, 7.542, 7.388], [9.342, 5.638, 5.46], [2.251, 6.582, 11.117], [5.975, 9.156, 13.646], [9.357, 4.074, 5.907], [6.7, 7.83, 8.373], [0.802, 9.751, 7.387], [0.474, 8.632, 12.438], [0.252, 5.694, 8.868], [4.373, 0.968, 5.809], [9.897, 6.681, 7.868], [2.63, 5.498, 5.925], [8.017, 7.203, 10.481], [3.447, 0.871, 8.81], [5.305, 3.839, 9.908], [0.757, 9.926, 10.062], [2.596, 4.696, 18.989], [9.408, 6.005, 12.333], [7.42, 2.819, 6.629], [1.883, 1.278, 8.627], [0.583, 10.133, 14.593], [0.444, 3.66, 5.819], [4.423, 2.023, 8.246], [1.805, 4.212, 6.551], [0.62, 0.262, 8.627], [9.354, 8.116, 14.438], [3.784, 10.035, 7.949], [9.432, 7.019, 6.328], [6.34, 7.835, 6.795], [5.889, 8.878, 10.557], [9.627, 5.027, 9.814], [6.544, 7.552, 9.918], [2.116, 6.297, 12.708], [8.34, 2.939, 5.221], [7.462, 1.465, 7.562], [7.188, 4.972, 13.991], [3.542, 0.574, 10.373], [1.841, 2.134, 17.162], [8.696, 5.774, 10.918], [0.371, 8.62, 14.079], [3.541, 6.37, 6.974], [8.438, 3.956, 7.305], [7.836, 10.486, 9.949], [2.795, 9.296, 5.651], [6.619, 3.479, 10.82], [5.598, 9.187, 6.231], [3.489, 1.984, 12.924], [0.24, 7.899, 5.784], [1.505, 9.33, 11.386], [7.801, 3.103, 22.761], [2.518, 1.909, 18.6], [2.504, 6.647, 20.592], [10.022, 8.195, 17.221], [7.8, 10.104, 22.762], [3.962, 1.35, 23.258], [8.854, 1.283, 21.024], [1.297, 6.599, 24.353], [7.844, 1.352, 24.718], [10.329, 6.601, 22.959], [10.328, 3.1, 22.961], [8.218, 3.223, 20.531], [2.592, 4.849, 24.729], [1.297, 3.099, 24.354], [1.143, 5.136, 21.125], [10.297, 5.201, 15.073], [6.412, 8.328, 20.691], [7.844, 4.851, 24.716], [6.551, 3.098, 24.348], [3.891, 4.97, 21.096], [9.214, 4.85, 23.246], [10.211, 1.01, 19.302], [2.341, 9.898, 20.661], [7.504, 9.964, 20.677], [0.151, 1.349, 24.774], [3.597, 8.322, 21.209], [3.978, 8.199, 16.53], [5.405, 1.348, 24.779], [3.677, 1.186, 21.039], [2.951, 5.778, 16.032], [1.297, 10.098, 24.354], [0.15, 4.85, 24.775], [2.551, 6.602, 22.772], [6.332, 0.9, 20.045], [10.221, 8.264, 19.384], [10.155, 3.066, 19.753], [4.556, 1.142, 19.213], [10.327, 10.099, 22.962], [2.221, 10.455, 12.363], [8.864, 4.957, 21.172], [5.075, 10.099, 22.966], [6.551, 6.598, 24.347], [2.592, 1.352, 24.73], [5.404, 8.348, 24.779], [4.661, 4.878, 19.111], [9.214, 1.35, 23.246], [0.336, 2.411, 14.248], [2.549, 3.104, 22.771], [7.802, 6.603, 22.761], [7.532, 6.713, 20.742], [5.829, 5.151, 17.354], [2.592, 8.351, 24.728], [3.964, 8.349, 23.256], [9.001, 8.322, 21.127], [8.766, 6.12, 14.185], [5.404, 4.849, 24.779], [7.843, 8.35, 24.716], [3.728, 9.724, 18.981], [1.768, 1.122, 14.136], [10.16, 3.285, 15.869], [0.15, 8.348, 24.776], [5.075, 3.099, 22.966], [2.549, 1.364, 15.931], [6.551, 10.098, 24.348], [9.215, 8.349, 23.246], [5.814, 2.821, 14.908], [1.274, 6.954, 18.777], [1.448, 7.667, 14.894], [5.076, 6.598, 22.964], [3.962, 4.849, 23.258], [2.549, 10.105, 22.772], [0.916, 9.918, 19.085], [1.74, 3.35, 20.518], [1.132, 8.213, 20.905], [9.919, 4.945, 17.594], [4.579, 8.386, 18.04], [7.734, 3.086, 18.602], [4.077, 0.704, 12.076], [1.074, 1.197, 20.827], [1.103, 6.122, 16.857], [5.739, 0.888, 11.39], [6.56, 5.103, 19.964], [4.977, 2.99, 18.621], [3.547, 6.694, 14.249], [6.108, 3.183, 12.334], [7.904, 6.766, 16.074], [7.806, 5.237, 17.659], [4.12, 6.92, 18.965], [2.633, 8.189, 11.026], [8.55, 6.908, 19.006], [5.35, 7.666, 13.529], [8.135, 0.574, 16.554], [6.27, 8.525, 17.874], [6.586, 2.102, 16.749], [7.165, 9.619, 12.594], [6.609, 9.337, 15.105], [0.211, 1.712, 17.328], [8.164, 8.952, 16.501], [1.537, 3.668, 16.646], [8.816, 9.935, 19.074]]}, "structure_after_r2SCAN": {"cell_angstrom": [10.5, 10.5, 30.0], "elements": "O O O O O O Si O Si Si Si O O O O O Si Si Si O O O O O O Si Si Si O O O Si O O O O Si O O O O Si O O O O Si Si O O Si Si O O Si O O O O O Si Si Si Si O O O Si O O O Si O O Hf O O Hf O Hf O O O Hf O Hf O O O O Hf O Hf Hf Hf Hf O O O O O O Hf O O O Hf O Hf O O O O Hf O O Hf Hf O O O Hf O O Hf O Hf O O O Hf Hf O O O Hf Hf O O O O Hf O O Pa O O V O V O Pa O O O Pa O O Pa O O O O O O Pa O O O Pa O O", "tags": "1011100110110100010100100110001000010111100100001000111100111110010101012111221222212211122121112112112221111211222212122112211221112212211122211111111111111111111111111111", "positions_angstrom": [[7.662, 2.485, 9.99], [5.072, 6.774, 6.518], [5.43, 6.412, 10.086], [7.449, 4.824, 11.052], [4.675, 4.944, 13.796], [7.881, 7.636, 6.181], [1.552, 8.604, 6.524], [4.755, 10.133, 13.353], [4.481, 5.19, 9.688], [4.148, 9.952, 6.356], [6.759, 10.13, 11.068], [1.1, 6.495, 9.99], [2.979, 3.093, 6.426], [8.208, 3.457, 16.001], [3.766, 5.393, 8.248], [9.77, 1.144, 8.613], [4.413, 2.364, 6.657], [5.986, 3.964, 13.71], [8.202, 1.289, 9.017], [3.261, 5.305, 10.712], [1.189, 4.68, 8.008], [5.832, 3.13, 6.349], [5.463, 0.558, 17.176], [2.469, 7.542, 7.388], [9.342, 5.638, 5.46], [2.306, 6.564, 11.075], [6.073, 9.162, 13.613], [9.357, 4.074, 5.907], [6.7, 7.83, 8.373], [0.802, 9.751, 7.387], [0.555, 8.568, 12.402], [0.252, 5.694, 8.868], [4.373, 0.968, 5.809], [9.897, 6.681, 7.868], [2.63, 5.498, 5.925], [8.003, 7.208, 10.468], [3.447, 0.871, 8.81], [5.351, 3.842, 9.844], [0.774, 9.922, 10.061], [2.658, 4.608, 18.792], [9.452, 6.024, 12.273], [7.42, 2.819, 6.629], [1.883, 1.278, 8.627], [0.715, 10.033, 14.582], [0.444, 3.66, 5.819], [4.423, 2.023, 8.246], [1.805, 4.212, 6.551], [0.62, 0.262, 8.627], [9.422, 8.089, 14.392], [3.784, 10.035, 7.949], [9.432, 7.019, 6.328], [6.34, 7.835, 6.795], [5.881, 8.882, 10.552], [9.612, 5.02, 9.783], [6.522, 7.547, 9.916], [2.295, 6.369, 12.683], [8.34, 2.939, 5.221], [7.462, 1.465, 7.562], [7.288, 4.912, 13.903], [3.574, 0.564, 10.363], [1.927, 2.101, 17.01], [8.697, 5.784, 10.885], [0.457, 8.539, 14.044], [3.541, 6.37, 6.974], [8.438, 3.956, 7.305], [7.843, 10.47, 9.911], [2.795, 9.296, 5.651], [6.64, 3.486, 10.787], [5.598, 9.187, 6.231], [3.507, 1.973, 12.88], [0.24, 7.899, 5.784], [1.564, 9.283, 11.337], [7.898, 3.007, 22.585], [2.593, 1.865, 18.454], [2.577, 6.532, 20.441], [10.16, 8.046, 17.09], [7.897, 10.008, 22.586], [4.059, 1.253, 23.083], [8.969, 1.146, 20.843], [1.394, 6.502, 24.178], [7.942, 1.255, 24.543], [10.426, 6.504, 22.784], [10.425, 3.004, 22.786], [8.396, 3.096, 20.37], [2.689, 4.753, 24.554], [1.394, 3.002, 24.178], [1.247, 4.993, 20.992], [10.334, 5.106, 14.965], [6.487, 8.281, 20.557], [7.941, 4.754, 24.541], [6.648, 3.001, 24.172], [3.975, 4.865, 20.877], [9.311, 4.753, 23.07], [10.33, 0.892, 19.135], [2.425, 9.79, 20.507], [7.598, 9.893, 20.511], [0.248, 1.252, 24.598], [3.687, 8.213, 21.019], [4.107, 8.162, 16.266], [5.502, 1.252, 24.604], [3.752, 1.126, 20.855], [3.043, 5.741, 15.992], [1.394, 10.001, 24.178], [0.247, 4.754, 24.6], [2.648, 6.506, 22.597], [6.406, 0.815, 19.887], [10.325, 8.152, 19.245], [10.314, 2.949, 19.631], [4.634, 1.06, 19.046], [10.424, 10.002, 22.787], [2.304, 10.374, 12.339], [8.897, 4.878, 20.978], [5.172, 10.002, 22.791], [6.648, 6.501, 24.172], [2.689, 1.256, 24.555], [5.501, 8.251, 24.603], [4.7, 4.802, 18.817], [9.312, 1.253, 23.071], [0.323, 2.297, 14.152], [2.646, 3.007, 22.595], [7.899, 6.506, 22.585], [7.584, 6.665, 20.589], [5.881, 5.044, 17.1], [2.689, 8.255, 24.552], [4.061, 8.252, 23.081], [9.076, 8.231, 20.953], [8.83, 6.084, 14.13], [5.501, 4.752, 24.603], [7.94, 8.254, 24.54], [3.819, 9.638, 18.789], [1.8, 1.066, 14.043], [10.166, 3.195, 15.762], [0.247, 8.251, 24.6], [5.172, 3.002, 22.791], [2.64, 1.311, 15.803], [6.648, 10.001, 24.173], [9.312, 8.252, 23.07], [5.868, 2.796, 14.84], [1.314, 6.8, 18.703], [1.499, 7.538, 14.85], [5.173, 6.501, 22.789], [4.059, 4.752, 23.082], [2.646, 10.008, 22.596], [1.018, 9.799, 18.903], [1.886, 3.229, 20.404], [1.216, 8.133, 20.774], [9.99, 4.831, 17.467], [4.652, 8.328, 17.832], [7.815, 3.034, 18.492], [4.127, 0.692, 12.055], [1.169, 1.063, 20.662], [1.148, 5.99, 16.774], [5.779, 0.89, 11.362], [6.582, 5.185, 19.634], [5.087, 2.883, 18.376], [3.674, 6.712, 14.271], [6.101, 3.179, 12.284], [7.959, 6.729, 15.988], [7.843, 5.213, 17.563], [4.165, 6.868, 18.698], [2.686, 8.168, 10.91], [8.598, 6.869, 18.829], [5.443, 7.676, 13.47], [8.26, 0.532, 16.463], [6.342, 8.405, 17.736], [6.671, 2.024, 16.646], [7.239, 9.626, 12.542], [6.764, 9.3, 15.05], [0.31, 1.657, 17.189], [8.288, 8.901, 16.467], [1.595, 3.617, 16.463], [8.904, 9.822, 18.872]]}, "run_times": ["melt and quench of 2 cells with the learned potential PET-MAD, 64 runs (172 atoms): 1,989 to 6,439 s each on 4 vCPUs (AMD EPYC, Intel Xeon).", "r²SCAN relaxation, 128 runs (172 atoms): 423 to 2,079 s each on 16 vCPUs (AMD EPYC, Intel Xeon).", "HSE06 single point, 4 runs (172 atoms): 623 to 1,666 s each on 16 vCPUs (AMD EPYC, Intel Xeon)."]}